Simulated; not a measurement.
{"material": "amorphous Hf₈₅Zr₉Sc₆ oxynitride with 50% N", "nominal_atomic_percent": {"Hf": 33.0, "N": 30.59, "O": 30.59, "Sc": 2.33, "Zr": 3.49}, "how_its_cells_were_made": "The learned potential PET-MAD-S 1.6 cooled 6 melts of about 99 atoms (starting temperature 4300 to 4500 K) at 95 to 890 K/ps, with its pressure corrected to DFT's, to 45% of their starting temperature, and then to 300 K in a few ps. VASP, in r²SCAN+rVV10 without spin, then relaxed each glass's atoms and volume at 0 K. Springs kept the hot anions from pairing. So fast a quench leaves more disorder than a real glass has, and the composition may really crystallise or unmix.", "cell": "Number 3 of 6. One cell's values scatter about the glass's.", "atoms_in_the_cell": {"Hf": 33, "N": 31, "O": 30, "Sc": 3, "Zr": 3}, "structure": {"method": "A learned potential's quench, last relaxed in r²SCAN+rVV10 by our DFT code.", "cubic_cell_side_angstrom": 10.816, "positions_angstrom": {"Hf": [[3.04, 9.05, 7.17], [8.18, 10.34, 10.55], [5.66, 8.54, 4.01], [1.43, 8.92, 4.46], [0.87, 6.43, 7.38], [0.86, 1.52, 10.77], [7.81, 10.03, 6.36], [4.01, 2.91, 0.72], [10.67, 0.64, 5.39], [2.16, 1.07, 3.03], [8.86, 7.16, 8.83], [7.01, 1.42, 4.21], [6.51, 4.76, 3.55], [7.06, 4.16, 6.68], [1.0, 4.1, 2.02], [1.93, 1.59, 7.97], [6.75, 5.22, 0.36], [8.82, 6.96, 5.49], [5.11, 8.18, 10.64], [9.47, 2.06, 7.84], [5.49, 10.78, 1.61], [0.95, 6.13, 4.21], [9.85, 4.3, 10.11], [8.67, 2.15, 1.48], [1.63, 6.35, 10.32], [4.15, 4.3, 8.3], [5.9, 7.36, 7.77], [2.78, 8.94, 1.61], [9.41, 6.53, 1.7], [1.8, 3.29, 5.33], [0.04, 9.44, 7.96], [9.66, 3.82, 4.61], [9.21, 9.36, 3.35]], "N": [[10.3, 5.13, 3.13], [2.33, 7.41, 3.03], [7.89, 3.48, 0.2], [5.92, 3.06, 4.88], [0.09, 2.69, 9.22], [7.54, 5.87, 2.13], [9.98, 7.72, 7.04], [2.07, 7.31, 5.77], [5.06, 8.68, 1.98], [5.17, 6.34, 3.84], [2.47, 4.74, 3.74], [3.58, 0.31, 7.53], [9.49, 9.03, 9.55], [9.17, 8.68, 1.47], [5.11, 5.53, 6.99], [1.28, 10.09, 6.18], [7.47, 0.53, 1.75], [0.29, 4.95, 5.8], [1.67, 8.15, 8.42], [10.32, 7.78, 4.09], [7.66, 8.53, 4.73], [4.74, 8.22, 5.94], [6.25, 6.78, 9.75], [3.04, 3.13, 7.02], [0.47, 2.14, 6.59], [5.69, 2.87, 7.73], [9.52, 0.07, 7.05], [8.0, 5.12, 4.99], [0.21, 5.45, 0.67], [0.48, 2.38, 3.85], [10.57, 5.91, 9.0]], "O": [[8.18, 2.92, 3.26], [5.14, 4.07, 10.12], [8.69, 0.25, 4.54], [8.3, 3.74, 8.37], [2.72, 4.71, 0.84], [7.68, 6.28, 7.28], [7.32, 8.81, 7.8], [4.53, 8.71, 8.7], [3.06, 1.76, 4.71], [8.04, 1.03, 9.19], [8.54, 2.66, 6.02], [5.24, 4.31, 1.85], [2.86, 9.98, 3.43], [2.88, 2.0, 9.85], [1.24, 8.05, 0.55], [5.38, 1.51, 10.7], [2.52, 5.5, 8.64], [3.51, 7.09, 0.45], [8.6, 6.05, 10.6], [1.51, 10.67, 1.27], [6.26, 9.89, 10.5], [0.93, 0.08, 9.25], [0.22, 10.38, 3.58], [2.06, 2.39, 1.46], [5.78, 10.63, 3.71], [6.44, 0.58, 6.1], [10.48, 2.95, 0.98], [3.78, 9.99, 0.14], [4.16, 1.42, 2.16], [9.85, 0.57, 0.48]], "Sc": [[4.45, 0.17, 9.41], [6.73, 2.58, 9.5], [10.79, 9.46, 0.37]], "Zr": [[3.64, 5.96, 2.35], [4.66, 1.84, 6.25], [3.95, 6.34, 5.48]]}}, "density": {"method": "The volume that VASP's r²SCAN+rVV10 gave after the learned potential's quench.", "known_error": "It was 4% from the measured density (root mean square) in 45 oxide glasses and dense films.", "g_per_cm3": 9.47}, "thermal_conductivity": {"method": "Calculated by the harmonic theory of Allen and Feldman, in r²SCAN+rVV10 without spin, by our plane-wave PAW DFT code. That relaxed the cell's atoms again at its volume, to 0.003 eV/Å, and found its force constants by perturbation theory, at 500 eV and Γ. They were interpolated to 4×4×4 wavevectors, with the long-ranged forces of the Born charges. A mode's diffusivity sums its couplings to the others by the heat flux, and we gave that sum's delta function a Gaussian's standard deviation of 1.2 meV, which is four spacings of the lower half of the modes. The modes have Bose–Einstein statistics, and the structure is frozen at every temperature. Anharmonicity, the long free paths of sound waves, any electrons' heat and a film's interfaces are left out.", "known_error": "It usually reads low, and it failed its check on films. For about 55 bulk oxide glasses at room temperature, it gave a median 0.8 of the measured value, and 0.65 to 1.1 for eight in ten. About a quarter of those were measured as diffusivities, which we multiplied by our own heat capacities. For 19 oxide and nitride films the median was 0.8 too, but that range was 0.5 to 1.6, and it predicted the changes between one laboratory's films no better than assuming none. In–Zn and In–Ga–Zn oxides read 0.45 to 0.75, and no oxide of Hf or Zr could be checked. Other temperatures are nearly unchecked, and the cold values can be much lower still, as Si₃N₄'s was at 100 K.", "cautions": ["Some of these results are doubtful; see the notes after them."], "at_300_k_w_per_m_k": 0.814, "along_x_y_and_z_at_300_k_w_per_m_k": [0.795, 0.821, 0.824], "by_temperature_w_per_m_k": {"100 K": 0.401, "150 K": 0.549, "200 K": 0.665, "250 K": 0.751, "300 K": 0.814, "400 K": 0.892, "500 K": 0.936, "600 K": 0.962}, "notes_on_the_results": {"cautions": ["In this cell, the Bragg reflections are near or over our limit for a glass, so there may be some crystalline order."]}}, "dielectric_response": {"method": "Perturbation theory in r²SCAN+rVV10 by our DFT code, on a shifted 2×2×2 mesh, with the ions' part from the harmonic modes at Γ. One soft mode can dominate that part in a cell.", "known_error": "These weren't themselves checked against measurements. In 356 oxide cells both constants were a median 2% above those of a method in VASP, whose static constant erred by about 25% against measured oxides. That one was 1.6 to 1.8 times too high for five of nine films with much La or Zr, and only 0.4 to 0.6 of the four highest measured constants, those of Nb₂O₅, SrTa₂O₆, LaLuO₃ and a bismuth borate.", "electronic_dielectric_constant": 6.2, "static_dielectric_constant": 29.6, "mean_born_charges_e": {"Hf": 4.9, "N": -3.37, "O": -2.79, "Sc": 3.9, "Zr": 4.8}}, "notes_on_the_results": {"remarks": ["3 of the 6 melts showed Bragg peaks at first, and ended amorphous only when cooled again, faster."]}, "run_times": ["r²SCAN+rVV10 relaxation, perturbation theory with a field and Allen–Feldman sums in our DFT code (100 atoms): 1,008 s on 16 vCPUs (AMD EPYC)."]}